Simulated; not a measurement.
{"property": "capture of carriers at a defect's level", "host": "silicon", "formula": "Si", "space_group": "Fd-3m", "defect": "Se on a site of Si next to an interstitial Cl", "symbol": "Se_Si–Cl_i", "level": "(+1/0)", "series": ["Capture at the levels of Se_Si–Cl_i in silicon", "Capture at the (+1/0) level of Se_Si in silicon, alone and with a neighbouring defect", "Capture at the (+1/0) level of Cl_i in silicon, alone and with a neighbouring defect"], "method": "Every value is calculated by DFT, and not measured, in our plane-wave PAW DFT code. Each is under its method's name: the screened hybrid HSE06; DD-r²SCAN, which is r²SCAN with a share of 1/ε∞ = 0.089 of unscreened exact exchange; the middle-range hybrid HISS; or plain r²SCAN, whose gap is too narrow. The cell has 216 sites, on r²SCAN's lattice, with a shifted 2×2×2 k-mesh and smooth cutoffs centred on 390 eV (HSE06 and HISS) and 450 eV (DD-r²SCAN and r²SCAN). Each charge's start came from a search of many sites, shapes and spins in r²SCAN and HSE06, on an earlier build. HSE06 relaxed those starts. To find two states that a downhill path joins, one charge's structure is then given the other charge and relaxed. Each method relaxed both states at those spins, and followed each along the line through the minima, with closed shells kept unpolarised. Lower electronic states were searched for at both minima's structures, and not at the other points. The points take a looser SCF tolerance than the default, which moved a test's energy by under 0.2 meV. Where the carrier leaves its orbital on the defect, the difference of the two curves is extended as a straight line. Levels have Kumagai and Oba's correction (Phys. Rev. B 89, 195205), and count from that method's own band edges. Cross-sections follow Alkauskas, Yan and Van de Walle (Phys. Rev. B 90, 075202), on each method's anharmonic curves. All take HSE06's electron–phonon coupling with the bands within 26 meV of the edge, uncorrected for the cell's charge, and a point charge's Sommerfeld factor at HSE06's harmonic mean mass. That analysis is by our own code. There is no spin–orbit coupling, dispersion term, vibrational entropy or narrowing of the gap by vibrations.", "lab_check": {"result": "This kind missed most of the marks that were set before it was compared with measurements. Only its levels passed. The figures are HSE06's, mostly for Si, Ge and GaN, and no gate oxide or silicon nitride was checked.", "levels": "Passed in HSE06 and DD-r²SCAN, and missed in the other two. 55 of 57 were found, and missed by 0.13 eV on average (10% of the gap), and by up to 0.67. DD-r²SCAN's missed by 0.13, HISS's by 0.18 and r²SCAN's by 0.28. Differences within a host missed by 0.14 eV, which is 90% of their mean size, though those over 0.2 eV had the right sign in 93% of pairs. The only three in oxides (Ga₂O₃ and ZnO) were all about 0.4 eV too shallow (34 to 71% of their depth). HSE06's gaps of GaN and AlN are 8% too narrow, and the other hybrids' 5 to 16% too wide. Oxides' gaps may be further off.", "relaxation_energies": "Missed. 20 were too large by 0.17 eV on average (53% of the measured mean), as an offset and not a factor, and the other hybrids' were larger still. In GaN about 0.07 eV of that comes from how the measured ones are defined. Changes within a host were good to 28%, and those over 0.1 eV had the right sign in 96% of pairs. Ten phonon energies were 37% too low, largely as they leave out the ions beyond the cell.", "light": "Missed. All 16 energies were too low, by 0.45 eV on average (17%; DD-r²SCAN's missed by 12% and HISS's by 11%) and by up to 1.3 in ZnO, though changes over 0.2 eV within a host all had the right sign. Ten widths in GaN were within 11% on average, but their order was unreliable.", "cross_sections": "Missed badly. 30 of 44 got a value. The 16 that release under three times their relaxation energy were off by a median factor of 10, and by up to 10⁵. The other 14 were off by a median factor of about 6,000, and by up to 10¹⁰ or more, nearly all too low, as were all 7 at attractive centres.", "barriers": "Missed. The cross-sections' own had a value for only 11, which missed by 0.02 eV on average, or as much as their size. Of the 16 classical barriers on the curves, 8 were under 0.1 eV, and the rest were 0.12 to 2.3 eV. So a high barrier or a small cross-section here doesn't show that the real capture is slow."}, "known_error": "A random sample, of 69 levels of 25 defects, was repeated in HSE06 in a cell about twice as large, at one k-point. In gaps over 2 eV the levels moved by 0.3% of the gap on average, the relaxation energies by 1.5% of their mean and the barriers by 5% of theirs. In narrower gaps those were 1.3%, 7% and 27%, the last mostly in a few cases. Cross-sections typically moved under twofold, but at worst by over 10⁵ (in Ge). By the later, fuller set of those repeats, about one in nine distances between the minima, and one in seven Huang–Rhys factors, moved by 10% or more. Searching 26 crossings in all coordinates changed their barriers by about 20% of their mean, and lowered 5 by over 0.1 eV. In a small cell, VASP's HSE06 repeated 172 sums of the two relaxation energies to 0.3% of their mean in the wider gaps, and to 0.5% in the narrower. In one more it ended in another electronic state, and was 55% higher. A barrier that rests on an extended curve is rough. Searching 61 defects again, with three times the random moves, found a lower state at 7 of their 183 stable charges (4%).", "definitions": "Q is the mass-weighted distance along the straight line from the higher charge's minimum (x = 0) to the lower's (x = 1). A charge's relaxation energy is its energy at the other's structure above its own minimum. Its phonon energy is from the cell's curvature along Q about that minimum, and its Huang–Rhys factor counts the phonons in its relaxation. A barrier on the curves is the least classical energy at which the two states meet, with the carrier at its band's edge. Tunnelling or a crossing off the line can make a real activation energy far lower, and a repulsive centre's field adds to it. Marcus's is (released − λ)²/4λ, for the mean relaxation energy λ, where the two are within twofold. A capture is inverted if it releases more than the final charge's relaxation energy. Light's energies are vertical ones, between the level and that band's edge. They're given where they lie in the gap and both charges keep the carrier on the defect, and don't show that it glows. A width is at half height, for a Gaussian. It takes one vibration along the line for all those in the cell, and so is narrower than they would give wherever soft and stiff ones both take part. A cross-section is for direct capture by many phonons alone, into one final structure, and is the coefficient over √(3kT/m), with the density-of-states mass. It leaves out capture through excited or hydrogen-like states, other vibrations, Auger capture and light, so a real one can be far larger. The carrier is taken to be in its band, though many oxides trap holes by themselves. A host's atom between the sites, with an empty site beside it, has sometimes just swung aside by about 1 Å, with its bonds whole. A small v is a vacancy.", "notes_with_values_in_HSE06_unless_they_name_another_method": ["Some of these results are doubtful; see the notes after them."], "band_gap_eV": {"HSE06": 1.14, "DD-r²SCAN": 1.15, "HISS": 1.42, "r²SCAN": 0.77}, "level_above_valence_band_eV": {"HSE06": 1.08, "DD-r²SCAN": 1.02, "HISS": 1.36, "r²SCAN": 0.73}, "distance_between_the_minima_u½Å": {"HSE06": 0.4, "DD-r²SCAN": 0.47, "HISS": 0.42, "r²SCAN": 0.39}, "longest_move_of_an_atom_Å": {"HSE06": 0.02, "DD-r²SCAN": 0.04, "HISS": 0.03, "r²SCAN": 0.03}, "states": [{"charge": 1, "net_spin_μB": 0, "structure_in_HSE06": "One Cl lies between the sites, with 1 Si at 2.06 Å. One Se lies between the sites, with 6 Si at 2.40 to 2.97 Å and 1 Cl at 2.69 Å. A 4-fold site of Si is empty, 1.25 Å from the Cl and 1.50 Å from the Se. Those two atoms are 2.70 Å apart.", "relaxation_energy_eV": {"HSE06": 0.02, "DD-r²SCAN": 0.02, "HISS": 0.02, "r²SCAN": 0.01}, "phonon_energy_meV": {"HSE06": 29, "DD-r²SCAN": 28, "HISS": 29, "r²SCAN": 28}, "Huang_Rhys_factor": {"HSE06": 0.56, "DD-r²SCAN": 0.75, "HISS": 0.6, "r²SCAN": 0.51}}, {"charge": 0, "net_spin_μB": 1, "structure_in_HSE06": "One Cl lies between the sites, with 1 Si at 2.05 Å. One Se lies between the sites, with 6 Si at 2.41 to 2.98 Å and 1 Cl at 2.68 Å. A 4-fold site of Si is empty, 1.25 Å from the Cl and 1.48 Å from the Se. Those two atoms are 2.68 Å apart.", "relaxation_energy_eV": {"HSE06": 0.01, "DD-r²SCAN": 0.02, "HISS": 0.02, "r²SCAN": 0.01}, "phonon_energy_meV": {"HSE06": 28, "DD-r²SCAN": 26, "HISS": 27, "r²SCAN": 26}, "Huang_Rhys_factor": {"HSE06": 0.52, "DD-r²SCAN": 0.7, "HISS": 0.56, "r²SCAN": 0.48}}], "electron_capture": {"reaction": "Se_Si–Cl_i(+1) + e⁻ → Se_Si–Cl_i(0)", "centre": "attractive", "energy_released_eV": {"HSE06": 0.06, "DD-r²SCAN": 0.13, "HISS": 0.06, "r²SCAN": 0.05}, "barrier_rests_on_an_extended_curve_in": "HSE06, DD-r²SCAN and HISS", "barrier_on_the_curves_eV": {"HSE06": 0.04, "DD-r²SCAN": 0.2, "HISS": 0.04, "r²SCAN": 0.03}, "Marcus's_barrier_eV": {"HSE06": 0.03, "DD-r²SCAN": 0.15, "HISS": 0.03, "r²SCAN": 0.02}, "emitted_light_eV": {"DD-r²SCAN": 0.11}, "its_width_at_0_K_eV": {"DD-r²SCAN": 0.05}, "absorbed_light_that_frees_the_carrier_eV": {"HSE06": 0.08, "DD-r²SCAN": 0.15, "HISS": 0.08, "r²SCAN": 0.06}, "doubts_on_the_cross_section": "In HSE06 the capture releases over three times its relaxation energy, where one vibration gives far too little, and other routes usually take over. A value over 1.3e-13 cm² passes what s-wave scattering allows at 300 K, so it only shows that the capture is very fast.", "direct_multiphonon_cross_section_at_300_K_cm²": {"HSE06": 1.2e-13, "DD-r²SCAN": 1.7e-14, "HISS": 1.3e-13, "r²SCAN": 1.5e-13}, "its_range_among_the_hybrids_in_decades": 0.9, "in_HSE06": {"coupling_eV_per_u½Å": 0.049, "coupling_taken_at": "Se_Si–Cl_i(0)", "Sommerfeld_factor_at_300_K": 7.4, "coefficient_at_300_K_cm³_per_s": 2.5e-06, "cross_section_cm²": {"150 K": 1.9e-13, "450 K": 9.3e-14}, "its_activation_energy_near_300_K_eV": -0.02}}, "hole_capture": {"reaction": "Se_Si–Cl_i(0) + h⁺ → Se_Si–Cl_i(+1)", "centre": "neutral", "energy_released_eV": {"HSE06": 1.08, "DD-r²SCAN": 1.02, "HISS": 1.36, "r²SCAN": 0.73}, "barrier_rests_on_an_extended_curve_in": "HSE06, HISS and r²SCAN", "barrier_on_the_curves_eV": {"HSE06": "over 2.5", "DD-r²SCAN": "over 2.5", "HISS": "over 2.5", "r²SCAN": "over 2.5"}, "Marcus's_barrier_eV": {"HSE06": "over 2.5", "DD-r²SCAN": "over 2.5", "HISS": "over 2.5", "r²SCAN": "over 2.5"}, "emitted_light_eV": {"HSE06": 1.06, "DD-r²SCAN": 1.0, "HISS": 1.35, "r²SCAN": 0.71}, "its_width_at_0_K_eV": {"HSE06": 0.05, "DD-r²SCAN": 0.06, "HISS": 0.06, "r²SCAN": 0.05}, "absorbed_light_that_frees_the_carrier_eV": {"HSE06": 1.1, "DD-r²SCAN": 1.04, "HISS": 1.38, "r²SCAN": 0.74}, "doubts_on_the_cross_section": "In HSE06 the capture releases over three times its relaxation energy, where one vibration gives far too little, and other routes usually take over.", "direct_multiphonon_cross_section_at_300_K_cm²": {"HSE06": "under 1e-24", "DD-r²SCAN": "under 1e-24", "HISS": "under 1e-24", "r²SCAN": "under 1e-24"}, "in_HSE06": {"coupling_eV_per_u½Å": 0.0079, "coupling_taken_at": "Se_Si–Cl_i(+1)", "Sommerfeld_factor_at_300_K": 1.0}}, "agreement_between_methods": {"the_level_lies": {"in the gap's upper half": "HSE06, DD-r²SCAN, HISS and r²SCAN"}, "the_lower_barrier_on_the_curves_is": {"the electron's": "HSE06, DD-r²SCAN, HISS and r²SCAN"}, "the_electron's_capture_is": {"inverted": "HSE06, DD-r²SCAN, HISS and r²SCAN"}, "the_hole's_capture_is": {"inverted": "HSE06, DD-r²SCAN, HISS and r²SCAN"}, "range_of_λ_among_the_hybrids_as_percent_of_its_mean": 25}, "atoms_in_HSE06": {"orbital_that_takes_the_carrier": "By Löwdin's projections at x = 0.5 and one k-point, which can make like atoms differ, it has 7% on Si2 (mostly p), 6% on Si3 (mostly p), 6% on Se1 (mostly p) and 5% on Si4 (mostly p), and 26% on the half of the atoms that is furthest from the defect.", "bonds_and_near_distances_that_change_most_Å_from_+1_to_0": ["Si4–Se1 2.440 → 2.459", "Si3–Se1 2.440 → 2.458", "Si2–Se1 2.396 → 2.409", "Si10–Si3 2.362 → 2.350", "Si4–Si9 2.362 → 2.350", "Si11–Si2 2.358 → 2.347"], "columns": "atom | place at x = 0, in Å from the defect's middle | move to x = 1, in Å | moments at x = 0 and 1, in μB", "nearest_atoms": ["Se1 | 0.88 0.88 0.62 | -0.01 -0.01 -0.01 | 0.00 0.04", "Cl1 | -0.88 -0.88 -0.42 | 0.01 0.00 -0.02 | 0.00 0.01", "Si1 | -1.82 -1.82 -1.98 | -0.01 -0.01 0.00 | 0.00 0.01", "Si2 | 1.53 1.53 -1.59 | 0.01 0.01 -0.02 | 0.00 0.05", "Si3 | -1.35 1.54 1.34 | -0.02 0.01 0.01 | 0.00 0.05", "Si4 | 1.54 -1.35 1.34 | 0.01 -0.02 0.01 | 0.00 0.05", "Si5 | 2.86 2.86 -0.18 | -0.01 -0.01 0.00 | 0.00 0.01", "Si6 | -2.96 -2.96 -0.29 | 0.00 0.00 0.01 | 0.00 0.01", "Si7 | 0.04 2.87 2.67 | 0.00 -0.01 -0.01 | 0.00 0.01", "Si8 | 2.87 0.04 2.67 | -0.01 0.00 -0.01 | 0.00 0.01", "Si9 | 2.70 -2.69 -0.23 | 0.00 0.00 0.00 | 0.00 0.01", "Si10 | -2.69 2.70 -0.23 | 0.00 0.00 0.00 | 0.00 0.01", "Si11 | -0.03 2.71 -2.91 | 0.00 0.00 0.00 | 0.00 0.01"]}, "curves_in_HSE06": {"columns": "x | Q in u½Å | the cell's energy in eV above its own minimum, of Se_Si–Cl_i(+1) | of Se_Si–Cl_i(0). Brackets mark a point that the curve leaves out, as one charge's electrons are changing their state there or before it, and a dash one that wasn't obtained.", "points": ["-12.47 | -4.97 | 2.596 | –", "-9.15 | -3.65 | 1.399 | –", "-6.01 | -2.39 | 0.601 | (0.709)", "-2.91 | -1.16 | 0.141 | (0.221)", "0.00 | 0.00 | 0.000 | 0.014", "0.50 | 0.20 | 0.004 | 0.004", "1.00 | 0.40 | 0.016 | 0.000", "4.10 | 1.63 | 0.274 | 0.141", "7.40 | 2.95 | 0.880 | 0.602", "10.74 | 4.28 | 1.829 | 1.397", "14.30 | 5.70 | (3.181) | 2.592"]}, "host_crystal": {"primitive_cell_Å": ["0.0000 2.7221 -2.7221", "-2.7221 -2.7221 0.0000", "0.0000 2.7221 2.7221"], "supercell_matrix": [[-3, -6, -3], [-3, 0, 3], [-3, 0, -3]], "nearest_image_Å": 16.3, "means_over_directions_in_HSE06": {"optical_permittivity": 11.22, "static_permittivity": 11.2}, "masses_of_one_band_and_valley_in_HSE06": {"electron": {"density_of_states": 0.32, "harmonic_mean": 0.26}, "hole": {"density_of_states": 0.57, "harmonic_mean": 0.22}}}, "notes_on_the_results": {"notes_with_values_in_HSE06_unless_they_name_another_method": ["In Se_Si–Cl_i(+1), Se has left its site.", "In Se_Si–Cl_i(0), Se has left its site.", "In HSE06, HISS and r²SCAN the carrier's orbital reaches across much of the cell, so its values may depend on the cell's size."]}, "run_times": ["HSE06 relaxation and search for lower electronic states in our DFT code, 3 runs (217 atoms): 41 to 55 s each on one H100.", "HSE06 in our DFT code: both charges' relaxations, the points of both curves, and the searches for lower electronic states (217 atoms): 355 s on one H100.", "HSE06 relaxation of the perfect supercell, and band edges in the primitive cell, in our DFT code (216 atoms): 16 s on one H200.", "HSE06 electron–phonon couplings with the band edges in our DFT code (217 atoms): 366 s on one H100.", "DD-r²SCAN in our DFT code: both charges' relaxations, the points of both curves, and the searches for lower electronic states (217 atoms): 744 s on one H100.", "DD-r²SCAN relaxation of the perfect supercell, and band edges in the primitive cell, in our DFT code (216 atoms): 22 s on one H200.", "HISS in our DFT code: both charges' relaxations, the points of both curves, and the searches for lower electronic states (217 atoms): 444 s on one H100.", "HISS relaxation of the perfect supercell, and band edges in the primitive cell, in our DFT code (216 atoms): 29 s on one H200.", "r²SCAN in our DFT code: both charges' relaxations, the points of both curves, and the searches for lower electronic states (217 atoms): 3,923 s on 32 vCPUs (Intel Xeon 6975P-C).", "r²SCAN relaxation of the perfect supercell, and band edges in the primitive cell, in our DFT code (216 atoms): 46 s on 32 vCPUs (AMD EPYC)."]}